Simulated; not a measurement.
{"formula": "Ga4SnSe7", "space_group": "Pc", "property": "effective masses", "method": {"name": "r²SCAN+rVV10 without spin–orbit coupling or phonons, as the bare bands' conductivity masses, averaged over each edge's carriers at 300 K", "program": "The DFT code and BoltzTraP2 26.3.1", "known_error": "In our tests against HSE06 with spin–orbit coupling, r²SCAN's mean masses were 8% off for the electrons of 12 semiconductors and 13% off for the holes of nine, which were mostly too light."}, "notes": ["A carrier's mass is the harmonic mean over directions.", "The distance to the next band is the least at one k-point, among the states within 0.1 eV of the edge.", "Spin–orbit coupling on its heavy atoms can change the masses markedly.", "Coordinates of k are in the reciprocal axes of the conventional cell.", "The remaining notes are on the crystal's structure and ground state.", "The gap in r²SCAN+rVV10 is typically 20 to 30% too narrow, by our tests."], "values": {"electron_mass_mₑ": 0.31, "electron_masses_by_direction_mₑ": {"along a": 0.2, "along b": 0.26, "normal to the ab plane": 1.7}, "electron_density_of_states_mass_mₑ": 0.41, "effective_density_of_conduction_states_at_300_K_per_cm3": 6.6e+18, "conduction_bottom_at": "Γ", "distance_to_the_next_conduction_band_eV": 0.06, "hole_mass_mₑ": 1.9, "hole_masses_by_direction_mₑ": {"along b": 1.4, "at 21° from a": 1.4, "at 4° from [101]": 7.6}, "hole_density_of_states_mass_mₑ": 2.6, "effective_density_of_valence_states_at_300_K_per_cm3": 1.1e+20, "valence_top_at": "zone-boundary point k = (0.5, 0, 0)", "distance_to_the_next_valence_band_eV": 0.0}, "structure": {"cell": {"a": 7.592, "b": 6.676, "c": 13.044, "beta": 106.78}, "sites": [["Ga", "2a", 0, 0.0614, 0], ["Ga", "2a", 0.2489, 0.4238, 0.5076], ["Ga", "2a", 0.3726, 0.2476, 0.2429], ["Ga", "2a", 0.5031, 0.073, 0.0028], ["Sn", "2a", 0.847, 0.3685, 0.1936], ["Se", "2a", 0.0909, 0.0583, 0.194], ["Se", "2a", 0.2115, 0.2444, 0.9232], ["Se", "2a", 0.3727, 0.413, 0.695], ["Se", "2a", 0.487, 0.2683, 0.4393], ["Se", "2a", 0.6096, 0.0537, 0.1965], ["Se", "2a", 0.7293, 0.2676, 0.9535], ["Se", "2a", 0.9539, 0.2745, 0.4344]], "relaxed_in": "r²SCAN+rVV10", "starting_structure": "a measured one from the Crystallography Open Database"}, "ground_state": {"method": "r²SCAN+rVV10", "program": "dft", "energy_above_hull_meV_per_atom": 0, "magnetic_order": "none"}, "run_times": {"this_property": ["r²SCAN+rVV10 single point with band energies, 6 runs (24 atoms, 18 k-points): from 36 s (bands at 32 k-points) to 3.8 min (bands at 320 k-points) on 16 vCPUs (AMD EPYC), summing to 16 min.", "BoltzTraP2, band interpolation and Boltzmann transport (24 atoms, 9 bands, 728 irreducible k-points): 17 s on 4 vCPUs (Intel Xeon).", "Together these used 4.4 vCPU-hours."]}}